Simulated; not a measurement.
{"material": "amorphous Hf₆₇Si₁₄Ba₁₃Al₆ oxide", "nominal_atomic_percent": {"Al": 2.11, "Ba": 4.58, "Hf": 23.59, "O": 64.79, "Si": 4.93}, "how_its_cells_were_made": "The learned potential PET-MAD-S 1.6 cooled 6 melts of about 100 atoms (starting temperature 4000 to 4500 K) at 89 to 99 K/ps, with its pressure corrected to DFT's, to 45% of their starting temperature, and then to 300 K in a few ps. VASP, in r²SCAN+rVV10 without spin, then relaxed each glass's atoms and volume at 0 K. Springs kept the hot anions from pairing. So fast a quench leaves more disorder than a real glass has, and the composition may really crystallise or unmix.", "cell": "Number 3 of 6. One cell's values scatter about the glass's.", "atoms_in_the_cell": {"Al": 2, "Ba": 5, "Hf": 23, "O": 64, "Si": 5}, "structure": {"method": "A learned potential's quench, last relaxed in r²SCAN+rVV10 by our DFT code.", "cubic_cell_side_angstrom": 10.949, "positions_angstrom": {"Al": [[3.45, 0.95, 2.8], [4.05, 0.19, 5.84]], "Ba": [[5.53, 4.79, 3.97], [3.66, 0.21, 10.15], [0.72, 9.01, 8.79], [6.7, 2.33, 0.66], [10.54, 6.13, 6.28]], "Hf": [[4.95, 2.86, 7.31], [6.58, 7.87, 5.61], [6.73, 10.85, 7.62], [2.32, 4.44, 6.08], [7.62, 9.86, 10.7], [1.66, 6.03, 3.23], [1.96, 8.96, 1.58], [1.59, 9.63, 4.75], [3.39, 7.6, 6.32], [9.17, 10.06, 5.73], [3.96, 5.13, 9.34], [10.87, 0.93, 0.21], [2.85, 3.55, 1.32], [0.3, 5.56, 0.23], [8.36, 2.37, 5.2], [0.64, 1.27, 6.8], [5.37, 8.66, 2.18], [6.16, 6.12, 0.52], [1.48, 2.96, 9.2], [6.23, 0.26, 3.78], [9.3, 10.45, 2.5], [7.56, 4.73, 7.38], [0.27, 2.82, 3.34]], "O": [[10.71, 4.15, 9.68], [10.48, 1.9, 5.07], [1.03, 3.35, 7.19], [5.6, 4.56, 8.23], [2.24, 10.53, 2.9], [4.1, 1.97, 1.36], [4.87, 10.68, 2.36], [2.49, 6.16, 5.12], [10.68, 10.45, 6.93], [8.68, 6.36, 7.97], [6.58, 8.35, 0.66], [8.82, 8.04, 4.99], [3.71, 8.83, 0.89], [4.93, 6.92, 9.82], [1.59, 2.15, 0.09], [4.73, 0.86, 7.51], [8.21, 6.18, 3.31], [6.55, 9.02, 3.79], [6.7, 2.96, 6.44], [8.99, 4.02, 6.18], [5.34, 7.74, 7.33], [4.82, 7.26, 4.93], [7.68, 9.23, 6.9], [7.15, 4.61, 1.67], [5.3, 6.69, 2.18], [10.6, 1.09, 2.19], [2.07, 8.08, 3.45], [9.23, 3.65, 3.24], [3.94, 3.47, 5.78], [3.26, 4.93, 2.65], [3.52, 9.48, 5.59], [7.19, 0.52, 9.56], [9.6, 5.43, 1.23], [8.16, 3.5, 8.98], [6.89, 2.22, 3.8], [1.25, 10.24, 0.15], [1.01, 4.3, 4.54], [1.32, 6.98, 1.25], [4.83, 4.57, 0.14], [3.31, 8.58, 8.5], [2.19, 4.71, 10.43], [2.13, 0.58, 5.74], [10.6, 9.92, 4.19], [5.77, 9.5, 9.22], [8.36, 0.2, 4.2], [1.8, 1.05, 8.46], [7.42, 10.82, 1.74], [2.16, 2.28, 2.9], [5.87, 10.64, 5.73], [0.87, 4.3, 1.87], [9.34, 2.42, 0.22], [1.36, 8.25, 6.25], [4.35, 1.11, 4.34], [8.29, 0.83, 6.67], [3.51, 3.16, 8.8], [2.88, 5.75, 7.62], [10.7, 6.64, 3.77], [10.46, 1.78, 9.05], [8.6, 8.62, 9.48], [7.79, 6.22, 10.35], [6.99, 5.97, 5.89], [9.51, 10.4, 0.36], [9.31, 8.46, 2.33], [10.45, 6.88, 9.83]], "Si": [[8.61, 4.89, 2.36], [9.5, 3.01, 9.66], [9.29, 7.4, 3.54], [4.86, 8.22, 8.8], [8.85, 7.02, 9.45]]}}, "density": {"method": "The volume that VASP's r²SCAN+rVV10 gave after the learned potential's quench.", "known_error": "It was 4% from the measured density (root mean square) in 45 oxide glasses and dense films.", "g_per_cm3": 7.6}, "thermal_conductivity": {"method": "Calculated by the harmonic theory of Allen and Feldman, in r²SCAN+rVV10 without spin, by our plane-wave PAW DFT code. That relaxed the cell's atoms again at its volume, to 0.003 eV/Å, and found its force constants by perturbation theory, at 500 eV and Γ. They were interpolated to 4×4×4 wavevectors, with the long-ranged forces of the Born charges. A mode's diffusivity sums its couplings to the others by the heat flux, and we gave that sum's delta function a Gaussian's standard deviation of 1.2 meV, which is four spacings of the lower half of the modes. The modes have Bose–Einstein statistics, and the structure is frozen at every temperature. Anharmonicity, the long free paths of sound waves, any electrons' heat and a film's interfaces are left out.", "known_error": "It usually reads low, and it failed its check on films. For about 55 bulk oxide glasses at room temperature, it gave a median 0.8 of the measured value, and 0.65 to 1.1 for eight in ten. About a quarter of those were measured as diffusivities, which we multiplied by our own heat capacities. For 19 oxide and nitride films the median was 0.8 too, but that range was 0.5 to 1.6, and it predicted the changes between one laboratory's films no better than assuming none. In–Zn and In–Ga–Zn oxides read 0.45 to 0.75, and no oxide of Hf or Zr could be checked. Other temperatures are nearly unchecked, and the cold values can be much lower still, as Si₃N₄'s was at 100 K.", "at_300_k_w_per_m_k": 0.687, "along_x_y_and_z_at_300_k_w_per_m_k": [0.7, 0.708, 0.652], "by_temperature_w_per_m_k": {"100 K": 0.353, "150 K": 0.475, "200 K": 0.569, "250 K": 0.637, "300 K": 0.687, "400 K": 0.749, "500 K": 0.784, "600 K": 0.805}}, "dielectric_response": {"method": "Perturbation theory in r²SCAN+rVV10 by our DFT code, on a shifted 2×2×2 mesh, with the ions' part from the harmonic modes at Γ. One soft mode can dominate that part in a cell.", "known_error": "These weren't themselves checked against measurements. In 356 oxide cells both constants were a median 2% above those of a method in VASP, whose static constant erred by about 25% against measured oxides. That one was 1.6 to 1.8 times too high for five of nine films with much La or Zr, and only 0.4 to 0.6 of the four highest measured constants, those of Nb₂O₅, SrTa₂O₆, LaLuO₃ and a bismuth borate.", "electronic_dielectric_constant": 3.8, "static_dielectric_constant": 15.4, "mean_born_charges_e": {"Al": 3.02, "Ba": 2.86, "Hf": 4.76, "O": -2.3, "Si": 3.46}}, "run_times": ["r²SCAN+rVV10 relaxation, perturbation theory with a field and Allen–Feldman sums in our DFT code (99 atoms): 677 s on 16 vCPUs (AMD EPYC)."]}